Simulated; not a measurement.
{"formula": "Ba2CaTeO6", "space_group": "Fm-3m", "property": "Raman spectrum", "method": {"name": "harmonic modes at Γ, from force constants, Born charges and Raman tensors by perturbation theory in r²SCAN, with Placzek's formula for a powder's areas at 532 nm and 300 K, off resonance", "program": "The DFT code, with our own scripts for the modes, their symmetries and their areas", "known_error": "In our tests on 40 insulators, half of 110 measured Raman lines were met within 1.4%, and nine in ten within 7%; the line of largest area was the one that is measured strongest in 8 of 10 crystals (whose spectra we took from memory), and no efficiency was set against a measured one."}, "notes": ["Strongest means of largest area. Widths aren't calculated, and a narrow line may stand taller.", "Only a few kinds of bond are examined in naming a mode's motion, so it may also stretch others.", "The values leave out spin–orbit coupling.", "The remaining notes are on the crystal's structure and ground state.", "The gap in r²SCAN is typically 20 to 30% too narrow, by our tests."], "structure": {"cell": {"a": 8.409}, "sites": [["Ba", "8c", 0.25, 0.25, 0.25], ["Ca", "4a", 0, 0, 0], ["Te", "4b", 0.5, 0.5, 0.5], ["O", "24e", 0.2705, 0, 0]], "relaxed_in": "r²SCAN", "starting_structure": "a calculated one from the Materials Project"}, "values": {"lines_allowed_by_symmetry": 4, "strongest_line_cm-1": 745, "strongest_line_percent_of_area": 53, "strongest_line_efficiency_1e-9_per_cm_per_sr": 140, "total_efficiency_1e-9_per_cm_per_sr": 270, "lines": [{"frequency_cm-1": 102, "symmetry": "T2g", "area_percent_of_strongest": 43, "kinetic_energy_and_motion": "Ba 100%"}, {"frequency_cm-1": 394, "symmetry": "T2g", "area_percent_of_strongest": 26, "kinetic_energy_and_motion": "O 100%; bends TeO₆ groups"}, {"frequency_cm-1": 597, "symmetry": "Eg", "area_percent_of_strongest": 21, "kinetic_energy_and_motion": "O 100%; stretches Te–O antisymmetrically"}, {"frequency_cm-1": 745, "symmetry": "A1g", "area_percent_of_strongest": 100, "kinetic_energy_and_motion": "O 100%; stretches Te–O symmetrically"}], "optical_modes_by_where_symmetry_allows_them": {"Raman": "A1g + Eg + 2T2g", "infrared": "4T1u", "neither Raman nor infrared": "T1g + T2u"}, "mean_electronic_permittivity": 3.68}, "measured": ["The measured highest Raman-active phonon that isn't an LO mode is 748 cm⁻¹, by Raman scattering (Liegeois-Duyckaerts and Tarte, Spectrochimica Acta Part A, 1974).", "A measured frequency includes anharmonicity, which a harmonic one leaves out, and a mode that the measurement doesn't see can lie higher."], "ground_state": {"method": "r²SCAN", "program": "dft", "energy_above_hull_meV_per_atom": 0, "magnetic_order": "none"}, "notes_on_the_results": {"notes": ["In the vibration at 745 cm⁻¹, with the largest move of an atom taken as 0.1 Å, the first-order changes of length include +0.10 Å for Te–O (1.93 Å long) and −0.10 Å for Ca–O (2.27 Å long).", "A separate calculation of its harmonic spectrum, by frozen waves, found no imaginary mode at its own wavevectors."]}, "run_times": {"this_property": ["r²SCAN DFPT Γ-point phonons, permittivity and Born charges with their ground state (10 atoms, 4×4×4 k-mesh, further k-points of its own for the field's response): 63 s on 4 vCPUs (Intel Xeon Platinum 8488C).", "r²SCAN DFPT Raman tensors and χ⁽²⁾ with their ground state (10 atoms, 3×3×3 k-mesh, 4×4×4 k-mesh for the density and further k-points of its own for the field's response): 18 s on 16 vCPUs (AMD EPYC).", "Together these used 9.0 vCPU-minutes."]}}